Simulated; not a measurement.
{"formula": "Pd3Pt2Ag3", "space_group": "Immm", "property": "orbital make-up of the electronic states", "method": {"name": "r²SCAN, with Löwdin's projections of the states", "program": "our DFT code", "known_error": "In our tests on 61 crystals, our DFT code and VASP agreed within 0.05 eV on a centre and 1 point on a share nine times in ten, but another choice of orbitals often changes a share by 10 to 60% of itself, and typically moves a centre by 0.1 eV, or by 0.3 for an early metal's d and 0.7 for a metal's p."}, "notes": ["Our DFT code projects the states on free atoms' orbitals, made orthogonal by Löwdin's method, and our own script averages over energy, so counts and shares are approximate.", "A shell's centre is the mean energy of the middle 80% of its filled states, over all its element's atoms, and its marks are the means around their 10% and 90% points. Its count includes its share of the bonds, so a formally empty shell has one too.", "Energies are from the Fermi level, and states are counted down to −12 eV. A shell may have gaps between its marks, so its centre is a mean and needn't be a level. Weight in a distant band can pull a mark far out, and the centre too.", "Densities of states are of both spins, and are converged to about 5%, except beside narrow peaks and in dips. Those at the Fermi level are averaged over about 0.1 eV, so beside a steep edge they take in its tail.", "The rest of the states lies in shells that aren't named, such as most elements' outer s, or in no orbital, as between the atoms. Most metals' empty p shells aren't projected on, so their neighbours' counts and shares take in part of that weight.", "These states are calculated without spin–orbit coupling, which would split Pt 5d."], "values": {"filled_shells": {"Pd 4d": {"electrons_per_atom": 9.4, "centre_eV": -2.12, "lower_mark_eV": -4.6, "upper_mark_eV": -0.5}, "Pt 5d": {"electrons_per_atom": 9.1, "centre_eV": -2.57, "lower_mark_eV": -5.1, "upper_mark_eV": -0.4}, "Ag 4d": {"electrons_per_atom": 9.8, "centre_eV": -4.23, "lower_mark_eV": -5.5, "upper_mark_eV": -2.0}}, "states_at_the_fermi_level_per_eV_per_atom": 0.68, "mean_states_per_eV_per_atom_in_ranges_from_the_fermi_level": {"−1.5 to 0 eV": 1.58, "−0.3 to 0 eV": 1.25, "0 to 0.3 eV": 0.53, "0 to 1.5 eV": 0.32}, "shares_at_the_fermi_level_percent": {"Pd 4d": 39, "Pt 5d": 37, "Ag 4d": 6, "the rest": 17}, "states_at_the_fermi_level_per_eV_per_atom_of_its_element": {"Pd 4d": 0.72, "Pt 5d": 1.02, "Ag 4d": 0.12}}, "structure": {"cell": {"a": 3.919, "b": 3.973, "c": 16.2}, "sites": [["Pd", "2a", 0, 0, 0], ["Pd", "4j", 0.5, 0, 0.1262], ["Pt", "4i", 0, 0, 0.2489], ["Ag", "2c", 0.5, 0.5, 0], ["Ag", "4j", 0.5, 0, 0.3757]], "relaxed_in": "r²SCAN", "starting_structure": "a calculated one from the Alexandria database"}, "ground_state": {"method": "r²SCAN", "program": "our DFT code", "energy_above_hull_meV_per_atom": 42, "magnetic_order": "none"}, "notes_on_the_results": {"notes": ["Within 1.5 eV of the Fermi level the density of states, per eV and atom and averaged over about 0.1 eV, is highest (1.77) at −0.40 eV. Within 1.5 eV of the Fermi level it is lowest (0.23) at +0.65 eV."]}, "run_times": {"this_property": ["Our DFT code, r²SCAN single point with density of states (8 atoms, 9×9×9 k-mesh, 17×17×17 k-mesh for the density of states): 34 s on 16 vCPUs (AMD EPYC)."]}}